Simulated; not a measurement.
{"formula": "Sr2GdSbO6", "space_group": "P2_1/c", "property": "refractive index and optical absorption", "method": {"name": "r²SCAN by independent particles, moved to HSE06's gap, without excitons, local fields, phonons or spin–orbit coupling", "program": "dft", "known_error": "We have no test on magnets, and in our tests on 54 other crystals with direct gaps over 1.2 eV, it missed the refractive index measured below the gap by 3% on average."}, "notes": ["In a magnet one shift for all transitions is crude, and those within an ion's own shell, which colour many such crystals, are missing. If p, d or f levels of Sb form a band edge, spin–orbit coupling mixes them, which can brighten a weak or forbidden transition, though not one that parity forbids, and can shrink the spread between polarisations. r²SCAN misplaces the f levels of Gd, so the transitions from or to them are unreliable.", "The remaining notes are on the crystal's structure and ground state.", "The gap in r²SCAN is typically 20 to 30% too narrow, by our tests.", "r²SCAN can choose the wrong magnetic order, or give one to a crystal that really has none."], "caution": "The crystal's structure or ground state is in some doubt; see the notes after the results.", "structure": {"cell": {"a": 5.841, "b": 5.915, "c": 10.124, "beta": 124.95}, "sites": [["Sr", "4e", 0.2594, 0.0367, 0.7504], ["Gd", "2a", 0, 0, 0], ["Sb", "2d", 0.5, 0, 0.5], ["O", "4e", 0.1863, 0.0241, 0.2674], ["O", "4e", 0.27, 0.6962, 0.0414], ["O", "4e", 0.3525, 0.2275, 0.0449]], "relaxed_in": "r²SCAN", "starting_structure": "a calculated one from the Open Quantum Materials Database"}, "values": {"refractive_index_at_long_wavelengths": 1.89, "electronic_permittivity": 3.58, "refractive_index_at_589_nm": 1.92, "refractive_index_at_589_nm_by_polarisation": {"nearly perpendicular to the ab plane": 1.92, "along b": 1.92, "at 7° from a": 1.93}, "birefringence_at_long_wavelengths": 0.011, "birefringence_at_589_nm": 0.011, "abbe_number": 45, "onset_of_direct_absorption_at_1_per_μm_eV": 5.86, "onset_above_band_gap_eV": 0.25, "onset_of_direct_absorption_at_10_per_μm_eV": 6.16, "direct_absorption_at_589_nm_per_μm": 0, "efficiency_of_an_ideal_solar_cell_0.5_μm_thick_by_direct_absorption_percent": 0.0}, "ground_state": {"method": "r²SCAN", "program": "dft", "energy_above_hull_meV_per_atom": 0, "magnetic_order": "antiferromagnetic", "kind_of_order_is_decided_in_this_method": false}, "notes_on_the_results": {"notes": ["Every transition is moved up by 1.01 eV, which makes the least direct gap 5.77 eV, as in HSE06. The band gap in HSE06 is 5.61 eV, and without phonons nothing is absorbed between the two.", "The transition across r²SCAN's least direct gap, at Γ, is forbidden or nearly so: its Kane energy 2|p|²/m is under 0.01 eV. The first transition at that point whose mean Kane energy is 1 eV or more lies 0.10 eV higher.", "Some polarisation reaches 1 per μm at 5.83 eV, and at 5.92 eV all of them do, a spread of 0.08 eV. The first polarisation lies along b and the last at 46° from c, 90° apart.", "Up to 13 eV, the mean ε₂, smoothed, has peaks of 4.1 at 7.6 eV and 5.6 at 9.8 eV.", "The onsets share the error of HSE06's gap. In our tests on crystals other than halides to which it gave 4 to 6 eV, HSE06 missed 14 measured band gaps by 0.4 eV on average, nearly always too narrow, and 28 edges of absorption by as much, either way.", "The remaining notes are on the crystal's structure and ground state.", "Learned potentials relaxed some other structures of this formula and put them higher, and DFT didn't calculate them, so one may still be lower.", "The magnetic order is undecided, since the lowest states are too close to rank with confidence.", "The gap depends on the order: in r²SCAN and on the same k-points, another state, with a net moment of 7.0 μB per formula unit, has a gap that is 0.17 eV narrower."]}, "run_times": {"this_property": ["HSE06 single point with band energies (20 atoms, 24 k-points, bands at 6 k-points, spin-polarised): 61 s on 16 vCPUs (AMD EPYC).", "r²SCAN single point with independent-particle optics, 2 runs (20 atoms, 150 k-points, spin-polarised): 91 s (1 k-point for the optics, 83 empty bands) and 20 min (106 empty bands) on 16 vCPUs (AMD EPYC).", "Together these used 6.0 vCPU-hours."]}}